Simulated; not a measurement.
{"formula": "Mg6ZnCoO8", "space_group": "P4/mmm", "property": "refractive index and optical absorption", "method": {"name": "r²SCAN+U by independent particles, moved to HSE06's gap, without excitons, local fields, phonons or spin–orbit coupling", "program": "dft", "known_error": "We have no test on magnets, and in our tests on 54 other crystals with direct gaps over 1.2 eV, it missed the refractive index measured below the gap by 3% on average."}, "notes": ["In a magnet one shift for all transitions is crude, and those within an ion's own shell, which colour many such crystals, are missing. Its magnetic order, with its orbitals, has less symmetry than the given structure, and so adds to any difference between polarisations. Domains, or warmth, would average that part out.", "The onsets share the error of HSE06's gap. In our tests on 44 magnetic insulators of 3d metals, HSE06 missed the measured gap, mostly an edge of absorption, by 0.7 eV on average, and was usually too wide.", "The remaining notes are on the crystal's structure and ground state.", "In our tests on oxides, the gap in r²SCAN with a U missed measured ones by 0.5 eV on average, and was about as often too wide as too narrow.", "r²SCAN+U can choose the wrong magnetic order, or give one to a crystal that really has none."], "caution": "Some of these results are doubtful; see the notes after them.", "values": {"refractive_index_at_long_wavelengths": 1.8, "electronic_permittivity": 3.23, "refractive_index_at_589_nm": 1.82, "birefringence_at_long_wavelengths": 0.004, "birefringence_at_589_nm": 0.005, "abbe_number": 47, "onset_of_direct_absorption_at_1_per_μm_eV": 5.34, "onset_above_band_gap_eV": 1.05, "onset_of_direct_absorption_at_10_per_μm_eV": 5.86, "direct_absorption_at_589_nm_per_μm": 0, "efficiency_of_an_ideal_solar_cell_0.5_μm_thick_by_direct_absorption_percent": 0.0}, "structure": {"cell": {"a": 4.221, "c": 8.444}, "sites": [["Mg", "1a", 0, 0, 0], ["Mg", "1b", 0, 0, 0.5], ["Mg", "4i", 0, 0.5, 0.2501], ["Zn", "1c", 0.5, 0.5, 0], ["Co", "1d", 0.5, 0.5, 0.5], ["O", "2e", 0, 0.5, 0.5], ["O", "2f", 0, 0.5, 0], ["O", "2g", 0, 0, 0.2501], ["O", "2h", 0.5, 0.5, 0.25]], "relaxed_in": "r²SCAN+U (U = 2.3 eV on Co)", "starting_structure": "a calculated one from the Materials Project"}, "ground_state": {"method": "r²SCAN+U", "program": "dft", "energy_above_hull_meV_per_atom": 12, "magnetic_order": "antiferromagnetic"}, "notes_on_the_results": {"notes": ["Every transition is moved up by 1.08 eV, which makes the least direct gap 4.35 eV, as in HSE06. The band gap in HSE06 is 4.29 eV, and without phonons nothing is absorbed between the two. The calculated cell, of 32 atoms, is nearly 16 copies of a smaller one, whose bands it folds together, so the least direct gap here may be an indirect gap of that smaller cell.", "The transition across r²SCAN+U's least direct gap is forbidden or nearly so: its Kane energy 2|p|²/m is under 0.01 eV. No transition at that point up to 3.0 eV higher has a mean Kane energy of 1 eV.", "Direct absorption that is under 1 per μm, but can still matter in a thick piece, begins at the least direct gap of 4.35 eV.", "Some polarisation reaches 1 per μm at 4.82 eV, and at 5.40 eV all of them do, a spread of 0.58 eV. By axis, it is first reached at 5.34 eV across c and 4.83 eV along c. In between, the strongest absorption falls back to 1.2 per μm, at 5.14 eV.", "Up to 11 eV, the mean ε₂, smoothed by 0.1 eV, has peaks of 2.3 at 6.7 eV and 2.3 at 8.5 eV.", "The order of its spins splits polarisations that the given structure makes alike, so the spread of the onsets is unsure, and the birefringence may owe something to that order."]}, "run_times": {"this_property": ["HSE06 single point with band energies (32 atoms, 24 k-points, bands at 4 k-points, spin-polarised): 63 s on 16 vCPUs (AMD EPYC).", "r²SCAN+U single point with independent-particle optics (32 atoms, 140 k-points, 223 bands, k·p interpolation between the k-points, spin-polarised): 2.4 min on 16 vCPUs (AMD EPYC).", "r²SCAN+U single point with independent-particle optics (32 atoms, 140 k-points, 1 k-point for the optics, 55 empty bands, spin-polarised): 67 s on 16 vCPUs (AMD EPYC).", "Together these used 74 vCPU-minutes."]}}